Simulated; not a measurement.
{"formula": "Tb5Ni2In4", "space_group": "Pbam", "property": "plasma frequency and Fermi velocity", "method": {"name": "r²SCAN", "program": "Our DFT code and BoltzTraP2 26.3.1", "known_error": "In our tests on 28 metals, its plasma frequencies missed the measured ones by 13% in the median and were mostly too high, most of all in the magnets Fe and FeSn, at 1.7 and 2.6 times the measured."}, "notes": ["BoltzTraP2 interpolated the bands from 1332 irreducible k-points. The sums over the Fermi surface are at 300 K, without spin–orbit coupling. The plasma frequency is Drude's, unscreened. All electrons are taken to have one mean free path λ, which isn't calculated. Correlations that make electrons heavier are left out.", "The remaining notes are on the crystal's structure and ground state.", "Tb is calculated as trivalent, with its 4f electrons held in the core, so their moment and levels are left out. Its PAW file is pslibrary's, regenerated with an added f projector that was set by agreement with VASP."], "structure": {"cell": {"a": 7.952, "b": 17.916, "c": 3.603}, "sites": [["Tb", "2a", 0, 0, 0], ["Tb", "4g", 0.116, 0.4127, 0], ["Tb", "4g", 0.2456, 0.2225, 0], ["Ni", "4h", 0.0232, 0.3046, 0.5], ["In", "4h", 0.0706, 0.8479, 0.5], ["In", "4h", 0.2077, 0.5709, 0.5]], "relaxed_in": "r²SCAN", "starting_structure": "a calculated one from the Materials Project"}, "values": {"plasma_frequency_eV": 2.82, "rms_fermi_velocity_1e5_m_per_s": 3.24, "resistivity_times_mean_free_path_1e-16_ohm_m2": 22.4, "lowest_plasma_frequency_eV": 1.79, "highest_plasma_frequency_eV": 3.86, "resistivity_times_mean_free_path_along_best_axis_1e-16_ohm_m2": 14.0, "resistivity_times_mean_free_path_along_worst_axis_1e-16_ohm_m2": 44.0}, "ground_state": {"method": "r²SCAN", "program": "our DFT code", "energy_above_hull_meV_per_atom": 3, "magnetic_order_without_4f_moments": "none"}, "notes_on_the_results": {"notes": ["The plasma frequency is 3.86 eV along c, 2.40 along a and 1.79 along b, with a root mean square of 2.82. On their own k-mesh, these sums have 0.68 states per eV and atom at the Fermi level.", "The resistivity times λ is 14.0 × 10⁻¹⁶ Ω m² along c, 25.2 along a and 44.0 along b, with a harmonic mean of 22.4."]}, "run_times": {"this_property": ["Our DFT code, r²SCAN single point with band energies, 10 runs (22 atoms, 96 k-points): from 26 s (bands at 40 k-points) to 1.8 min (bands at 666 k-points) on 16 vCPUs (AMD EPYC), summing to 12 min.", "BoltzTraP2, band interpolation and Boltzmann transport, 5 runs (22 atoms, 14 bands): from 3 s (40 irreducible k-points) to 13 s (1,332 irreducible k-points) on 4 vCPUs (AMD EPYC), summing to 25 s.", "Together these used 3.3 vCPU-hours."]}}